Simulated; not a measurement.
{"formula": "CsBe2MoF8", "space_group": "R-3", "property": "Bader charges", "method": {"name": "r²SCAN+U (U = 2.7 eV on Mo), with Bader's analysis of the density", "program": "our DFT code", "known_error": "In our tests on over 100 crystals, our DFT code's and VASP's mean charges of an element differed by 0.01 e in the median, and by about 0.3 e at most, in perchlorates, where our DFT code's match a calculation with all the electrons."}, "notes": ["Sites are numbered by element in the order of the structure's list, and are given only where an element's atoms differ by 0.05 e or more.", "A Bader charge is not an oxidation state: in a salt it's usually smaller, and in an alloy it also counts how the atoms share the space.", "Our own script averages the atoms' charges, and gives any maximum of the density on a bond between two like atoms of a non-metal or metalloid to those atoms.", "The remaining notes are on the crystal's structure and ground state.", "The gap in r²SCAN+U may be too narrow, but a U on Mo or W can also open a gap in a crystal that is really a metal.", "r²SCAN+U can choose the wrong magnetic order, or give one to a crystal that really has none."], "caution": "The crystal's structure or ground state is in some doubt; see the notes after the results.", "structure": {"cell": {"a": 4.957, "c": 26.008}, "sites": [["Cs", "3a", 0, 0, 0], ["Be", "6c", 0, 0, 0.2361], ["Mo", "3b", 0, 0, 0.5], ["F", "6c", 0, 0, 0.2931], ["F", "18f", 0.0255, 0.3851, 0.8805]], "relaxed_in": "r²SCAN+U (U = 2.7 eV on Mo)", "starting_structure": "a calculated one from the Alexandria database"}, "values": {"mean_charges_e": {"Cs": 0.95, "Be": 1.78, "Mo": 2.23, "F": -0.84}, "charges_of_unlike_sites_e": {"F1": -0.9, "F2": -0.83}, "mean_basin_volumes_Å3": {"Cs": 36.9, "Be": 1.3, "Mo": 12.7, "F": 15.8}}, "ground_state": {"method": "r²SCAN+U", "program": "our DFT code", "energy_above_hull_meV_per_atom": 3, "magnetic_order": "ferromagnetic", "kind_of_order_is_decided_in_this_method": false}, "notes_on_the_results": {"notes": ["The basins leave out 3% of the cell, where the density is under 0.001 electrons per bohr³.", "The remaining notes are on the crystal's structure and ground state.", "The magnetic order is undecided, since the lowest states are too close to rank with confidence."]}, "run_times": {"this_property": ["Our DFT code, r²SCAN+U single point with Bader charges (12 atoms, 256 k-points, spin-polarised): 23 s on 16 vCPUs (Intel Xeon)."]}}